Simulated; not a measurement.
{"formula": "RbLiU2S5", "space_group": "I4/mcm", "property": "effective masses", "method": {"name": "r²SCAN without spin–orbit coupling or phonons, as the bare bands' conductivity masses, averaged over each edge's carriers at 300 K", "program": "The DFT code and BoltzTraP2 26.3.1"}, "notes": ["A carrier's mass is the harmonic mean over directions.", "The distance to the next band is the least at one k-point, among the states within 0.1 eV of the edge.", "The masses are averaged over magnetic domains.", "The moments are held in their order, which a real crystal may have lost at 300 K. Another order, even of nearly the same energy, can halve or double a heavy mass.", "In reality an actinide's 5f bands are much changed by spin–orbit coupling and by correlation, which are left out, so the figures for any edge that is made of them are only a rough guide.", "The remaining notes are on the crystal's structure and ground state.", "A partly filled 5f shell has several states in r²SCAN, and a calculation can end in one that is up to 0.1 eV per atom above the lowest, with another gap and another ranking of the magnetic orders.", "The ground state's moments on uranium are the spins alone, without the orbital moments that spin–orbit coupling brings. The real moments on uranium, and their order, may be quite different, or they may vanish.", "r²SCAN puts the filled 5f levels of uranium too high and the empty ones too low, so the real gap may be much wider than r²SCAN's.", "With spin–orbit coupling a gap in r²SCAN is usually too narrow, so it needn't be nearer the real one than the gap without.", "r²SCAN can choose the wrong magnetic order, or give one to a crystal that really has none."], "caution": "Some of these results are doubtful; see the notes after them.", "structure": {"cell": {"a": 7.691, "c": 14.122}, "sites": [["Rb", "4a", 0, 0, 0.25], ["Li", "4b", 0, 0.5, 0.25], ["U", "8h", 0.1644, 0.6644, 0], ["S", "4c", 0, 0, 0], ["S", "16l", 0.1429, 0.6429, 0.3794]], "relaxed_in": "r²SCAN", "starting_structure": "a calculated one from the Alexandria database"}, "values": {"electron_mass_mₑ": 9.3, "electron_masses_by_direction_mₑ": {"in the ab plane": 6.7, "along c": 40}, "electron_density_of_states_mass_mₑ": 5.2, "effective_density_of_conduction_states_at_300_K_per_cm3": 3e+20, "distance_to_the_next_conduction_band_of_its_spin_eV": 0.02, "hole_mass_mₑ": 7.0, "hole_masses_by_direction_mₑ": {"in the ab plane": 5.5, "along c": 16}, "hole_density_of_states_mass_mₑ": 4.3, "effective_density_of_valence_states_at_300_K_per_cm3": 2.2e+20, "distance_to_the_next_valence_band_of_its_spin_eV": 0.08}, "ground_state": {"method": "r²SCAN", "program": "dft", "energy_above_hull_meV_per_atom": 8, "magnetic_order": "antiferromagnetic"}, "notes_on_the_results": {"notes": ["HSE06 puts a band edge in another valley, so the masses may differ from these.", "The gap of these bands, 0.66 eV, is well under HSE06's, 1.88, so their edges may be other states than the real ones, or have other shapes.", "The magnetic cell is twice as large as the crystal's primitive cell. That folds the bands, so the next band can be the same one, brought from another wavevector.", "The remaining notes are on the crystal's structure and ground state.", "The ground state's band edges weren't searched for again with spin–orbit coupling, so its gap with that may be too wide."], "on_the_method": {"known_error": "We have no test on magnets or on bands as narrow as its electrons' and holes', whose masses depend strongly on the functional, and whose real carriers often hop as small polarons."}}, "run_times": {"this_property": ["r²SCAN single point with band energies, 6 runs (36 atoms, 63 k-points, spin-polarised): from 45 s (bands at 22 k-points) to 5.1 min (bands at 160 k-points) on 16 vCPUs, summing to 16 min.", "BoltzTraP2, band interpolation and Boltzmann transport (36 atoms, 38 bands, 131 irreducible k-points): 11 s on 4 vCPUs (AMD EPYC).", "Together these used 4.3 vCPU-hours."]}}